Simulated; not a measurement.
{"material": "amorphous Be₀.₇Ga₀.₃O₁.₁₅ on GaN", "family": "amorphous insulators on GaN and silicon carbide", "design": {"channel": "GaN", "host": "Be", "guest": "Ga", "share": 0.3, "nitrogen": 0}, "what": "one cell of amorphous Be₀.₇Ga₀.₃O₁.₁₅", "formula": "Be46Ga20O76", "method": "Quenched from the melt with the learned potential PET-MAD, which also gave the vibrations, and relaxed with its cell in r²SCAN (our DFT code). The gap with vibrations is from one snapshot, so its difference from the gap at rest is noisy. A gap is at Γ. It passes over one filled level for every 20 anions, and up to as many empty ones that are spread over fewer than ten atoms. The optical permittivity is from r²SCAN in VASP.", "check_against_measurements": {"summary": "Barriers for holes were compared with 18 photoemission values from three groups, mostly of simple oxides on GaN. A change of insulator within one group's values was 0.63 eV off, against 1.03 eV for predicting no change, but among the metal oxides alone it was hardly better than predicting no change. Barriers for electrons failed the same check (1.6 eV off, no better than no change), and oxynitrides, the interface's own dipole and the other properties are unchecked.", "properties": {"barrier for holes": {"bar": "missed, with an error in a change of 0.63 eV, where 0.5 was allowed and predicting no change gives 1.03", "least_change_taken_as_resolved": "0.65 eV"}}, "failed": {"barrier for electrons": "an error in a change of 1.63 eV, against a bar of 0.50 and 1.60 for predicting no change"}}, "known_limit": "Against 12 measured cases on GaN and SiC, ten of this method's conduction edges were within about 0.8 eV, as often high as low. MgO's was about 3 eV too low, and that of an oxide of Al and Ti 1.5 eV too high. So a change in the barrier for electrons between insulators was no better than predicting none.", "caveats": ["By our own rule, a cell is partly crystallised if its cations' strongest Bragg peak is over half a perfect crystal's. Glassy ones have 0.15 to 0.4 of it, and some lie between.", "The hybrid's gaps of these glasses can miss those of real films by about 2 eV either way. Silica's is 9.9 eV against a measured 8.9 (Afanas'ev and Stesmans, 2000), and MgO's barriers on GaN are 2.3 eV for holes and 0.1 for electrons, against a measured 1.2 and 2.8 (Supardan and colleagues, 2019)."], "quench_ps": 14.7, "partly_crystallised": false, "density_g_cm3": 3.315, "optical_permittivity_zz": 2.788, "gap_ev": {"r2scan": 3.909, "hse06": 5.088, "dielectric_dependent_pbe0": 6.944, "dielectric_dependent_pbe0_with_vibrations": 6.78}, "cations": {"Be": {"anions_around": 3.478, "median_bond_angstrom": 1.589}, "Ga": {"anions_around": 4.35, "median_bond_angstrom": 1.883}}, "largest_force_left_ev_angstrom": 0.02, "structure_from_learned_potential": {"lattice_angstrom": [[11.477, 0.0, 0.0], [0.0, 11.477, 0.0], [0.0, 0.0, 11.477]], "sites_fractional": [["Ga", 0.5732, 0.9383, 0.6314], ["O", 0.0654, 0.4341, 0.664], ["O", 0.7323, 0.762, 0.4553], ["Be", 0.1202, 0.3118, 0.6323], ["O", 0.0001, 0.6904, 0.7856], ["Ga", 0.4115, 0.8338, 0.2468], ["Be", 0.3016, 0.613, 0.5162], ["O", 0.0869, 0.9376, 0.3516], ["O", 0.4726, 0.5376, 0.2388], ["Be", 0.2034, 0.6831, 0.1848], ["O", 0.0425, 0.7476, 0.4286], ["O", 0.2764, 0.3388, 0.0271], ["O", 0.3439, 0.5077, 0.4463], ["Be", 0.8718, 0.4847, 0.4701], ["O", 0.6276, 0.0413, 0.7372], ["O", 0.7037, 0.6891, 0.2442], ["Be", 0.4688, 0.5314, 0.3848], ["Ga", 0.2468, 0.4887, 0.9904], ["Be", 0.1196, 0.2014, 0.3731], ["Be", 0.9768, 0.0171, 0.3615], ["O", 0.9629, 0.4072, 0.0845], ["O", 0.981, 0.169, 0.4225], ["Be", 0.7452, 0.6557, 0.3673], ["Be", 0.3839, 0.8486, 0.4995], ["O", 0.6241, 0.2661, 0.2183], ["O", 0.2682, 0.8888, 0.4449], ["O", 0.595, 0.7787, 0.6114], ["O", 0.685, 0.9138, 0.2874], ["Be", 0.8383, 0.8225, 0.7624], ["Be", 0.832, 0.3828, 0.1262], ["O", 0.3418, 0.1608, 0.1219], ["Ga", 0.6343, 0.0528, 0.905], ["Be", 0.1255, 0.6976, 0.8422], ["Ga", 0.371, 0.1115, 0.2741], ["Be", 0.9835, 0.9661, 0.9146], ["Be", 0.9987, 0.3348, 0.1916], ["O", 0.9359, 0.2817, 0.8855], ["O", 0.8702, 0.9585, 0.4294], ["O", 0.913, 0.5761, 0.5843], ["Be", 0.3581, 0.5876, 0.2008], ["O", 0.3191, 0.7055, 0.253], ["O", 0.962, 0.0727, 0.2352], ["Be", 0.755, 0.8955, 0.4114], ["O", 0.0279, 0.2061, 0.666], ["O", 0.2574, 0.0828, 0.6871], ["Be", 0.6375, 0.5098, 0.4781], ["Be", 0.6254, 0.1714, 0.3246], ["Be", 0.8224, 0.2278, 0.9365], ["O", 0.5332, 0.8173, 0.1407], ["O", 0.905, 0.3528, 0.539], ["O", 0.2407, 0.5622, 0.1314], ["O", 0.3177, 0.9579, 0.2395], ["O", 0.026, 0.066, 0.8352], ["Ga", 0.7443, 0.5654, 0.8482], ["O", 0.1224, 0.485, 0.8867], ["Be", 0.7596, 0.2326, 0.1979], ["Be", 0.7548, 0.0064, 0.215], ["O", 0.0014, 0.4881, 0.4015], ["O", 0.4207, 0.9419, 0.6009], ["O", 0.431, 0.2207, 0.8369], ["Ga", 0.2508, 0.2865, 0.1768], ["O", 0.1008, 0.7674, 0.191], ["Ga", 0.965, 0.4397, 0.9227], ["Ga", 0.415, 0.2316, 0.9941], ["Ga", 0.3411, 0.223, 0.7116], ["Ga", 0.4006, 0.6742, 0.8383], ["Be", 0.8851, 0.966, 0.5658], ["Be", 0.2228, 0.9761, 0.3449], ["O", 0.6521, 0.9837, 0.492], ["O", 0.4887, 0.5982, 0.7183], ["O", 0.4968, 0.8433, 0.3968], ["Be", 0.3022, 0.9596, 0.654], ["Ga", 0.3047, 0.3495, 0.4474], ["Be", 0.8985, 0.1727, 0.3029], ["Be", 0.9253, 0.209, 0.5548], ["Be", 0.5411, 0.8292, 0.9993], ["O", 0.8653, 0.5709, 0.9668], ["Be", 0.589, 0.7527, 0.4643], ["Ga", 0.5854, 0.4228, 0.2242], ["O", 0.0291, 0.9469, 0.0407], ["O", 0.1839, 0.6331, 0.5725], ["O", 0.5196, 0.0806, 0.3239], ["Be", 0.7164, 0.1038, 0.5109], ["O", 0.6375, 0.6163, 0.9772], ["O", 0.6284, 0.4515, 0.8261], ["O", 0.1488, 0.3098, 0.4853], ["O", 0.8819, 0.878, 0.8791], ["O", 0.5464, 0.6215, 0.4713], ["O", 0.8752, 0.2978, 0.2417], ["Be", 0.0243, 0.3718, 0.4616], ["O", 0.1089, 0.2857, 0.2491], ["O", 0.5278, 0.3611, 0.052], ["Ga", 0.5556, 0.3156, 0.5184], ["O", 0.0969, 0.7409, 0.9702], ["Be", 0.9323, 0.4432, 0.6512], ["Be", 0.9417, 0.0061, 0.1253], ["O", 0.3703, 0.7205, 0.5689], ["Be", 0.7536, 0.0979, 0.7267], ["Be", 0.4952, 0.6729, 0.6049], ["O", 0.4482, 0.7995, 0.9124], ["O", 0.8123, 0.877, 0.6445], ["Be", 0.9886, 0.1935, 0.8024], ["O", 0.73, 0.4719, 0.1559], ["O", 0.2049, 0.8635, 0.6613], ["O", 0.8107, 0.9884, 0.0947], ["O", 0.5633, 0.1453, 0.0117], ["O", 0.7732, 0.1321, 0.8565], ["Be", 0.9067, 0.6185, 0.716], ["Be", 0.5688, 0.4904, 0.7117], ["O", 0.781, 0.692, 0.7433], ["Be", 0.7809, 0.8852, 0.0064], ["O", 0.8257, 0.7626, 0.0575], ["O", 0.5589, 0.4211, 0.3919], ["O", 0.2479, 0.6804, 0.7875], ["O", 0.7589, 0.5343, 0.42], ["Be", 0.153, 0.4353, 0.7624], ["O", 0.653, 0.2087, 0.4603], ["O", 0.3537, 0.301, 0.3034], ["O", 0.6516, 0.9029, 0.9573], ["Be", 0.068, 0.8109, 0.3122], ["Be", 0.5726, 0.9655, 0.3746], ["Ga", 0.1002, 0.0548, 0.6928], ["O", 0.8772, 0.4841, 0.7739], ["O", 0.4042, 0.2781, 0.5629], ["Be", 0.6223, 0.2544, 0.0699], ["O", 0.7641, 0.2668, 0.0538], ["O", 0.8183, 0.1147, 0.6044], ["Be", 0.6436, 0.8051, 0.2177], ["O", 0.7561, 0.1234, 0.2812], ["Ga", 0.7478, 0.6242, 0.1001], ["Ga", 0.048, 0.6061, 0.4999], ["Ga", 0.5397, 0.4872, 0.9573], ["Ga", 0.9362, 0.7222, 0.9423], ["Ga", 0.1224, 0.8678, 0.5123], ["Be", 0.2461, 0.73, 0.6584], ["O", 0.6178, 0.4386, 0.5996], ["O", 0.0206, 0.9689, 0.5895], ["O", 0.2277, 0.1158, 0.3624], ["O", 0.2252, 0.3284, 0.7231], ["Be", 0.086, 0.8298, 0.0718], ["O", 0.39, 0.5403, 0.9328], ["Be", 0.737, 0.7685, 0.6039]]}, "structure_after_r2scan": {"lattice_angstrom": [[11.423, -0.094, 0.308], [-0.094, 11.763, -0.113], [0.308, -0.113, 11.287]], "sites_fractional": [["Ga", 0.5715, 0.9403, 0.6331], ["O", 0.0671, 0.4316, 0.6653], ["O", 0.7338, 0.7678, 0.4486], ["Be", 0.1155, 0.3087, 0.6324], ["O", 0.0063, 0.68, 0.7869], ["Ga", 0.4138, 0.83, 0.2465], ["Be", 0.3018, 0.6175, 0.5181], ["O", 0.0912, 0.9398, 0.3532], ["O", 0.4694, 0.5362, 0.2382], ["Be", 0.2021, 0.6823, 0.1897], ["O", 0.0424, 0.7529, 0.434], ["O", 0.2796, 0.3387, 0.0287], ["O", 0.3446, 0.5109, 0.4522], ["Be", 0.8765, 0.4885, 0.4708], ["O", 0.6271, 0.0417, 0.7386], ["O", 0.7042, 0.6877, 0.2465], ["Be", 0.4705, 0.5342, 0.3846], ["Ga", 0.2426, 0.4835, 0.9974], ["Be", 0.119, 0.2006, 0.3712], ["Be", 0.9811, 0.0187, 0.3607], ["O", 0.9635, 0.4088, 0.092], ["O", 0.98, 0.1636, 0.4203], ["Be", 0.7494, 0.6573, 0.3662], ["Be", 0.3858, 0.8509, 0.5008], ["O", 0.6178, 0.2614, 0.2219], ["O", 0.2734, 0.8948, 0.4454], ["O", 0.593, 0.7831, 0.6111], ["O", 0.6932, 0.9126, 0.2802], ["Be", 0.8289, 0.8187, 0.7663], ["Be", 0.8313, 0.3822, 0.1349], ["O", 0.3405, 0.1604, 0.1181], ["Ga", 0.6388, 0.0509, 0.907], ["Be", 0.1272, 0.6885, 0.8451], ["Ga", 0.3742, 0.1014, 0.2619], ["Be", 0.9868, 0.9641, 0.9107], ["Be", 0.9984, 0.3344, 0.1952], ["O", 0.9365, 0.2868, 0.8881], ["O", 0.8741, 0.9534, 0.4279], ["O", 0.9153, 0.5734, 0.5887], ["Be", 0.3548, 0.5861, 0.2062], ["O", 0.318, 0.7048, 0.2565], ["O", 0.9607, 0.0661, 0.2327], ["Be", 0.7562, 0.8995, 0.4048], ["O", 0.0205, 0.2055, 0.6634], ["O", 0.2533, 0.0839, 0.6813], ["Be", 0.6411, 0.5139, 0.4739], ["Be", 0.6171, 0.1672, 0.3244], ["Be", 0.8221, 0.2301, 0.9374], ["O", 0.5419, 0.8126, 0.1397], ["O", 0.9085, 0.3567, 0.5366], ["O", 0.2361, 0.5607, 0.1399], ["O", 0.3219, 0.9513, 0.2323], ["O", 0.0211, 0.0717, 0.8384], ["Ga", 0.7427, 0.5614, 0.8558], ["O", 0.1239, 0.4825, 0.8908], ["Be", 0.7565, 0.2312, 0.2009], ["Be", 0.7606, 0.0086, 0.209], ["O", 0.0128, 0.4921, 0.4006], ["O", 0.4199, 0.9411, 0.6055], ["O", 0.43, 0.2219, 0.8283], ["Ga", 0.2547, 0.2853, 0.1806], ["O", 0.1036, 0.7691, 0.193], ["Ga", 0.9632, 0.442, 0.9287], ["Ga", 0.4164, 0.2313, 0.988], ["Ga", 0.3361, 0.2229, 0.7083], ["Ga", 0.4011, 0.6708, 0.8419], ["Be", 0.8925, 0.9443, 0.5606], ["Be", 0.2256, 0.9767, 0.3436], ["O", 0.6522, 0.9863, 0.488], ["O", 0.4886, 0.5999, 0.7142], ["O", 0.4998, 0.8424, 0.3949], ["Be", 0.298, 0.9611, 0.6579], ["Ga", 0.3061, 0.3553, 0.4473], ["Be", 0.8988, 0.1684, 0.301], ["Be", 0.9195, 0.2122, 0.5512], ["Be", 0.5468, 0.8266, 0.9982], ["O", 0.8657, 0.571, 0.9776], ["Be", 0.5881, 0.7545, 0.4576], ["Ga", 0.5764, 0.4161, 0.2213], ["O", 0.0362, 0.9397, 0.0347], ["O", 0.1816, 0.6423, 0.5737], ["O", 0.5182, 0.0715, 0.3181], ["Be", 0.7082, 0.1103, 0.5092], ["O", 0.6346, 0.6058, 0.9882], ["O", 0.6219, 0.4554, 0.8236], ["O", 0.1483, 0.3095, 0.4833], ["O", 0.8873, 0.8755, 0.8748], ["O", 0.5505, 0.6246, 0.4677], ["O", 0.8732, 0.2928, 0.2464], ["Be", 0.0326, 0.381, 0.4636], ["O", 0.1066, 0.2837, 0.2498], ["O", 0.528, 0.3576, 0.0539], ["Ga", 0.5546, 0.3239, 0.5174], ["O", 0.0932, 0.7327, 0.9735], ["Be", 0.9341, 0.4436, 0.654], ["Be", 0.9475, 0.0035, 0.1182], ["O", 0.3719, 0.7241, 0.5679], ["Be", 0.7466, 0.1117, 0.7226], ["Be", 0.4949, 0.6756, 0.6033], ["O", 0.4541, 0.7925, 0.9155], ["O", 0.8109, 0.8697, 0.6447], ["Be", 0.9833, 0.1948, 0.8046], ["O", 0.728, 0.4671, 0.1626], ["O", 0.2035, 0.8631, 0.6671], ["O", 0.8173, 0.9918, 0.0835], ["O", 0.5615, 0.1476, 0.0089], ["O", 0.7737, 0.1386, 0.8532], ["Be", 0.9074, 0.6171, 0.7222], ["Be", 0.5689, 0.4961, 0.7101], ["O", 0.7855, 0.6886, 0.7618], ["Be", 0.7837, 0.8862, 0.9994], ["O", 0.8124, 0.765, 0.0535], ["O", 0.5604, 0.4269, 0.3907], ["O", 0.2525, 0.6814, 0.7886], ["O", 0.7677, 0.5413, 0.42], ["Be", 0.1507, 0.4288, 0.7649], ["O", 0.6377, 0.2063, 0.4601], ["O", 0.3578, 0.3107, 0.2992], ["O", 0.6554, 0.9045, 0.9522], ["Be", 0.0684, 0.8163, 0.3156], ["Be", 0.5742, 0.9633, 0.37], ["Ga", 0.0943, 0.0626, 0.6888], ["O", 0.8754, 0.4823, 0.7804], ["O", 0.4, 0.2863, 0.5613], ["Be", 0.6205, 0.2514, 0.0729], ["O", 0.7634, 0.2663, 0.0581], ["O", 0.8053, 0.1343, 0.5993], ["Be", 0.655, 0.8029, 0.2098], ["O", 0.7524, 0.1219, 0.2801], ["Ga", 0.7471, 0.6166, 0.1037], ["Ga", 0.0504, 0.6128, 0.4987], ["Ga", 0.5322, 0.4844, 0.9624], ["Ga", 0.9332, 0.7221, 0.9411], ["Ga", 0.1278, 0.8662, 0.5179], ["Be", 0.2475, 0.7349, 0.6622], ["O", 0.6214, 0.4444, 0.5954], ["O", 0.0205, 0.9658, 0.5927], ["O", 0.2294, 0.116, 0.3548], ["O", 0.2149, 0.3186, 0.7274], ["Be", 0.0887, 0.8255, 0.0708], ["O", 0.3867, 0.5387, 0.9351], ["Be", 0.7311, 0.7783, 0.5898]]}, "run_times": ["r²SCAN and HSE06 on the channel's crystal in our DFT code (4 atoms): 11 s on 16 vCPUs (Intel Xeon).", "melt, quench and vibrations of the glass with PET-MAD, 6 runs (142 atoms): 1,276 to 2,958 s each on 4 vCPUs (AMD EPYC, Intel Xeon).", "r²SCAN relaxation of the glass in our DFT code, 6 runs (142 atoms): 144 to 453 s each on 16 vCPUs (AMD EPYC).", "levels of the glass in our DFT code, once with HSE06 and twice with dielectric-dependent PBE0, 6 runs (142 atoms): 230 to 778 s each on 16 vCPUs (AMD EPYC, Intel Xeon).", "melt and quench of the insulator on the channel with PET-MAD, 10 runs (321 atoms): 664 to 4,198 s each on 16 vCPUs (AMD EPYC, Intel Xeon).", "r²SCAN relaxation of the stack in our DFT code, 10 runs (411 atoms): 294 to 459 s each on 16 vCPUs (AMD EPYC, Intel Xeon)."]}